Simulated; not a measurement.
{"formula": "Ba3HfF10", "space_group": "Cmcm", "property": "point defect", "of": {"defect": "interstitial Ba"}, "method": {"name": "r²SCAN supercell at one k-point, searched from several starting structures in PBEsol, relaxed in VASP, given its energies by single points in our DFT code, corrected for its size, and set against HSE06's band edges", "program": "VASP 6.6.1 for the supercells' structures, with our DFT code for their energies, our DFT code for the band edges and the permittivity, and pydefect 0.10.1 for the correction", "known_error": "This sort of defect wasn't checked systematically, but donors' levels deeper than 0.1 eV were 0.4 eV from measured ones on average, and anion vacancies' 0.6 eV; formation energies were 0.5 eV off for Schottky and Frenkel pairs, nearly all in halides, and a like calculation of neutral oxygen vacancies was 0.8 eV off. All those tests but the oxygen vacancies' had VASP's energies for the supercells, and not our DFT code's. The cells weren't relaxed again in our DFT code, which would usually change the energies only slightly. A capture's relaxation and emission peak are more sensitive to that."}, "notes": ["Charges from +2 to 0 were calculated, in a supercell of 56 atoms whose images lie 10.6 Å apart. There, at one mean-value k-point, away from Γ, VASP relaxed seven defect structures with PBEsol, and then, with r²SCAN, the best at each charge that the defect held. A relaxation stops, often at its first step in the second functional, once it is predicted to gain under 4 meV more in the first or 8 meV in the second, and that gain is counted. One that runs out of steps may have up to 50 meV left. The size correction (after Kumagai and Oba) uses a static permittivity of 8.1 to 13.9 by axis.", "The remaining notes are on the crystal's structure and ground state.", "The gap of a halide in r²SCAN is typically 25 to 35% too narrow, by our tests."], "caution": "Some of these results are doubtful; see the notes after them.", "structure": {"cell": {"a": 10.964, "b": 13.302, "c": 6.084}, "sites": [["Ba", "4c", 0, 0.1117, 0.25], ["Ba", "8g", 0.2133, 0.3884, 0.25], ["Hf", "4c", 0, 0.68, 0.25], ["F", "8e", 0.1387, 0, 0], ["F", "8f", 0, 0.3976, 0.0394], ["F", "8g", 0.1621, 0.5961, 0.25], ["F", "16h", 0.1165, 0.2315, 0.5412]], "relaxed_in": "r²SCAN", "starting_structure": "a guess, made by putting other elements into another crystal's structure, and relaxing or resizing it with learned potentials"}, "values": {"host_band_gap_eV": 8.95, "stable_charges": [2, 1, 0], "further_charges_may_be_stable": true, "transition_levels": [{"charges": "+2/+1", "above_valence_band_eV": 6.54, "below_conduction_band_eV": 2.42}, {"charges": "+1/0", "above_valence_band_eV": 7.51, "below_conduction_band_eV": 1.44}], "formation_energy_with_fermi_level_at_valence_band_top_eV": {"+2": -8.23, "+1": null, "0": 5.82}, "formation_energy_with_fermi_level_in_mid_gap_eV": 0.72, "growth_for_these_energies": {"favours_the_defect": "most", "chemical_potentials_from_elements_at_0_K_eV": {"Ba": -1.83}, "in_equilibrium_with": ["elemental Hf", "solid BaF₂ from the Materials Project", "solid Ba₂HfF₈ (structure by analogy)"]}, "opposite_growth": {"chemical_potentials_from_elements_at_0_K_eV": {"Ba": -10.37}, "in_equilibrium_with": ["F₂ gas at 1000 K and 1 bar", "solid BaF₂ from the Materials Project"], "adds_to_formation_energy_eV": 8.54}, "unpaired_electrons": {"+2": 0, "+1": 1, "0": 0}, "capture_of_a_carrier": {"charge_before": 1, "captures": "hole", "zero_phonon_line_eV": 6.54, "relaxation_energy_eV": 1.11, "mean_phonon_energy_meV": 47, "huang_rhys_factor": 23.9, "classical_barrier_to_nonradiative_capture_eV": 6.59, "emission_peak_if_radiative_eV": 5.42, "emission_width_at_300_K_eV": 0.63}}, "ground_state": {"method": "r²SCAN", "program": "our DFT code", "energy_above_hull_meV_per_atom": 4, "magnetic_order": "none"}, "notes_on_the_results": {"notes": ["Aligned by the mean electrostatic potential, HSE06's valence-band top lies 1.06 eV below r²SCAN's, and its conduction-band bottom 0.57 eV above r²SCAN's, whose gap is 7.33 eV with the supercell's settings. These values leave out spin–orbit coupling, which hardly changes the ground state's gap. Unless it is said below, a deep level stays put while those edges move, so its depth changes by that edge's shift.", "The formation energies and levels are from single points in our DFT code with r²SCAN, at the same k-point, on the structures that VASP relaxed: the perfect cell's and the defect's at charges of +2, +1 and 0. The elements' energies are our DFT code's too, as the chemical potentials are. The structures, the spins, the orbitals that decide which states count and the relaxation that follows a capture are VASP's. So are r²SCAN's own gap and band edges above, and the energy by which the perfect crystal traps a carrier, which therefore compares only roughly with the energies here.", "At a charge of +2, it has 8 F at 2.48 to 2.78 Å, and 2 F atoms have moved 1.0 to 1.2 Å away from it. At a charge of +1, with one unpaired electron and 73% of the atoms' spin on one Hf, it has 8 F at 2.53 to 2.71 Å and 1 Hf at 3.03 Å, and 2 F atoms have moved 1.0 to 1.2 Å away from it. At a charge of 0, it has 7 F at 2.46 to 2.82 Å, and one Hf atom has moved 1.2 Å away from it.", "These energies put the crystal 4 meV per atom above its competing phases of other formulas, which is within the functional's error, so it is taken as level with them, which narrows the chemical potentials' range or fixes them. From its element at 0 K, whatever else that would form, it costs 1.83 eV less.", "At a charge of +1 the defect can capture a hole from the valence-band top, which frees 6.54 eV. The atoms then move, by 3.4 amu^½ Å in mass-weighted distance, and give 1.11 eV to phonons, so the emission peaks at 5.42 eV. Of that relaxation, 0.31 eV is the correction for the cell's size, mostly for the ions' polarisation beyond it. The motion and its forces are only those within the cell. By the forces that set off that motion, the phonons' mean energy is 47 meV, and so the Huang–Rhys factor is 24. That makes the band 0.54 eV wide at half its height in the cold, and 0.63 eV at 300 K. The two states' parabolas cross 6.6 eV up, which is the classical barrier to capture without light. Any error in HSE06's gap passes into these energies. Stiff modes rule the phonons' mean energy, so the Huang–Rhys factor is a lower bound. The hole is taken from its band's edge, though by this method it first traps itself in this crystal, by 1.91 eV, which would lower the zero-phonon line by as much. In our tests in GaN, this method's emission peaks were 0.15 to 0.9 eV too low.", "No run was made at a negative charge, since the search stops where PBEsol shows no level of the defect's own for more electrons, so such a state isn't ruled out.", "F₂ is taken as no richer than at 1000 K and 1 bar, and all else is at 0 K. With the Fermi level near enough to the valence-band top its energy is below zero, so it would form until it had pushed the Fermi level back.", "The size correction reaches 1.5 eV, so the energy at a charge of +2 is less sure. Only its likeliest places were calculated, so a lower one may have been missed. Only the nearest neighbours are listed, so longer bonds may be left out. HSE06 often makes so wide a gap too narrow, by a few tenths of an eV or, in the widest, by over 2 eV, so levels may lie further from one edge or both than is given, and one just inside the true gap may be missed. The edges' error also passes into the formation energies of charged states, and of those with a shallow or localised carrier.", "At one or more charges, the potentials at the distant atoms, on which the correction for the supercell's size is aligned, disagree among themselves. So that correction is unusually uncertain there, and the values that it's likeliest to spoil aren't given."]}, "run_times": {"this_property": ["Our DFT code, r²SCAN single point (28 atoms, 24 k-points): 13 s on 4 vCPUs (AMD EPYC).", "Our DFT code, HSE06 single point with band energies (28 atoms, 3×3×3 k-mesh, bands at 1 k-point): 2.8 min on 16 vCPUs (AMD EPYC).", "Our DFT code, r²SCAN single point with band energies (28 atoms, 54 k-points, bands at 4 k-points): 26 s on 4 vCPUs (AMD EPYC).", "Our DFT code, r²SCAN DFPT Γ-point phonons, permittivity and Born charges with their ground state (28 atoms, 24 k-points, further k-points of its own for the field's response): 64 s on 16 vCPUs (AMD EPYC).", "pydefect, finite-size charge corrections, 9 runs: 2 to 4 s each on 4 vCPUs (AMD EPYC), summing to 24 s.", "Our DFT code, r²SCAN single point, 4 runs (1 k-point): from 15 s (56 atoms) to 1.7 min (57 atoms, spin-polarised, charged cell) on 4 vCPUs (Intel Xeon), summing to 3.5 min.", "Its runs, timed or not, include those on the perfect crystal, and any on an element, but not those behind its hull of competing phases."]}}